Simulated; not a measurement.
{"formula": "SrCa2MgAg4", "space_group": "R-3m", "property": "plasma frequency and Fermi velocity", "method": {"name": "r²SCAN", "program": "The DFT code and BoltzTraP2 26.3.1", "known_error": "In our tests on 28 metals, its plasma frequencies missed the measured ones by 13% in the median and were mostly too high, most of all in the magnets Fe and FeSn, at 1.7 and 2.6 times the measured."}, "notes": ["BoltzTraP2 interpolated the bands from 826 irreducible k-points. The sums over the Fermi surface are at 300 K, without spin–orbit coupling. The plasma frequency is Drude's, unscreened. All electrons are taken to have one mean free path λ, which isn't calculated. Correlations that make electrons heavier are left out."], "values": {"plasma_frequency_eV": 4.28, "rms_fermi_velocity_1e5_m_per_s": 5.67, "resistivity_times_mean_free_path_1e-16_ohm_m2": 16.9, "lowest_plasma_frequency_eV": 4.06, "highest_plasma_frequency_eV": 4.38, "resistivity_times_mean_free_path_along_best_axis_1e-16_ohm_m2": 15.9, "resistivity_times_mean_free_path_along_worst_axis_1e-16_ohm_m2": 19.2}, "structure": {"cell": {"a": 5.141, "c": 26.159}, "sites": [["Sr", "3a", 0, 0, 0], ["Ca", "6c", 0, 0, 0.2414], ["Mg", "3b", 0, 0, 0.5], ["Ag", "6c", 0, 0, 0.1265], ["Ag", "6c", 0, 0, 0.3934]], "relaxed_in": "r²SCAN", "starting_structure": "a calculated one from the Alexandria database"}, "ground_state": {"method": "r²SCAN", "program": "dft", "energy_above_hull_meV_per_atom": 69, "magnetic_order": "none"}, "notes_on_the_results": {"notes": ["The plasma frequency is 4.38 eV in the ab plane and 4.06 along c, with a root mean square of 4.28. On their own k-mesh, these sums have 0.54 states per eV and atom at the Fermi level.", "The resistivity times λ is 15.9 × 10⁻¹⁶ Ω m² in the ab plane and 19.2 along c, with a harmonic mean of 16.9."]}, "run_times": {"this_property": ["r²SCAN single point with band energies (8 atoms, 256 k-points, bands at 48 k-points): 28 s on 4 vCPUs (Intel Xeon).", "r²SCAN single point with band energies, 6 runs (8 atoms, 256 k-points): from 8 s (bands at 320 k-points) to 20 s (bands at 132 k-points) on 16 vCPUs, summing to 86 s.", "BoltzTraP2, band interpolation and Boltzmann transport, 4 runs (8 atoms, 5 bands): from 6 s (132 irreducible k-points) to 15 s (826 irreducible k-points) on 4 vCPUs, summing to 36 s.", "Together these used 27 vCPU-minutes."]}}